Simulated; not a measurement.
{"formula": "Cr2N", "space_group": "P-31m", "property": "altermagnetism and spin splitting", "method": {"name": "r²SCAN", "program": "dft", "known_error": "Its classing of a given order agreed with a second analysis for all 137 antiferromagnets in our tests, so it is as sure as the calculated order and structure."}, "notes": ["The remaining notes are on the crystal's structure and ground state.", "A real form can lie above another if it is made at high pressure or temperature. DFT can also misrank two forms, as r²SCAN puts rutile above anatase, and hcp Co above bcc.", "r²SCAN can give a metal moments that are too large, or that the real one lacks, and can choose the wrong order.", "r²SCAN puts the magnetic metals Cr, Fe and Co too low in energy beside many of their compounds, so this crystal's energy above the hull may be too high."], "caution": "The crystal's structure or ground state is in some doubt; see the notes after the results.", "structure": {"cell": {"a": 4.852, "c": 4.534}, "sites": [["Cr", "6k", 0.3352, 0, 0.2455], ["N", "1a", 0, 0, 0], ["N", "2d", "1/3", "2/3", 0.5]], "relaxed_in": "r²SCAN", "starting_structure": "a measured one from the Crystallography Open Database"}, "values": {"is_altermagnet": false, "largest_spin_moment_within_a_sphere_μB": 1.99}, "ground_state": {"method": "r²SCAN", "program": "dft", "energy_above_hull_meV_per_atom": 138, "magnetic_order": "antiferromagnetic"}, "notes_on_the_results": {"notes": ["In the calculated order, spins are opposed in 2/3 of the Cr–Cr pairs at 2.74 Å and in 2/3 at 2.76 Å. The real crystal's pattern can be another.", "It isn't an altermagnet, since a translation takes one spin's atoms to the other's, which makes the two spins' bands the same at every k-point. None of the orders that were searched is one.", "The remaining notes are on the crystal's structure and ground state.", "Another structure of this formula, one built by analogy with a form of Mn₂N, in space group Pbcn, lies 11 meV per atom below the crystal.", "In its magnetic order, a distortion strains the crystal by up to 1.1% and shifts atoms by up to 0.08 Å, which is averaged out in the structure that is given."]}}